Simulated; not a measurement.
{"formula": "NaMoSbO5", "space_group": "P2_1/c", "property": "surface energy and band edges", "of": {"face": "(1 0 0)", "termination": "Sb, with O at 0.55 Å beneath it as cut"}, "method": {"name": "r²SCAN on a slab, with HSE06 for the band edges that are marked so", "program": "dft", "known_error": "In our tests on ten faces, ionisation energies were on average 0.4 eV off in HSE06 and 0.8 in r²SCAN, and up to 1.1 and 1.7 too low (MgO), and seven faces' affinities 0.3 and 0.4 eV off on average, and up to 0.9 and 1.2; the surface energy is untested."}, "notes": ["The cut breaks 6.5 Sb–O (2.28 Å) bonds per nm², for the two new faces together.", "The slab is bare and stoichiometric. A learned potential (PET-OMat) chose its cut and starting positions, from which r²SCAN relaxed it, with its middle held. A reconstruction may have been missed.", "The values leave out spin–orbit coupling.", "The remaining notes are on the crystal's structure and ground state.", "In a wide-gap oxide of Ti, V, Nb, Ta, Mo or W, the gap in r²SCAN is typically 0 to 15% below the measured edge of absorption, by our tests."], "structure": {"cell": {"a": 8.567, "b": 10.89, "c": 5.636, "beta": 102.42}, "sites": [["Na", "4e", 0.0854, 0.1401, 0.0307], ["Mo", "4e", 0.2002, 0.5926, 0.0597], ["Sb", "4e", 0.4513, 0.1609, 0.8275], ["O", "4e", 0.0634, 0.6846, 0.1646], ["O", "4e", 0.1243, 0.5455, 0.7625], ["O", "4e", 0.2452, 0.0425, 0.7512], ["O", "4e", 0.3374, 0.2368, 0.0587], ["O", "4e", 0.3852, 0.6726, 0.0748]], "relaxed_in": "r²SCAN", "starting_structure": "a measured one from the Crystallography Open Database", "slab": {"atoms": 96, "thickness_A": 25.1, "surface_cell": {"a": 5.64, "b": 10.89, "gamma": 90.0}}}, "values": {"surface_energy_J_per_m2": 0.44, "ionisation_energy_eV": 5.79, "electron_affinity_eV": 2.2, "ionisation_energy_hse06_eV": 6.2, "electron_affinity_hse06_eV": 1.83, "gap_at_face_eV": 3.59, "tensile_surface_stress_averaged_over_directions_N_per_m": 0.1, "outer_atoms_move_out_from_slab_middle_A": {"Sb": -0.1}}, "ground_state": {"method": "r²SCAN", "program": "dft", "energy_above_hull_meV_per_atom": 0, "magnetic_order": "none"}, "notes_on_the_results": {"notes": ["Another cut of this face gives 0.53 J/m²."]}, "run_times": {"this_property": ["The learned potential PET-OMat, first guess at the structure, which DFT may not use (32 atoms): 15 s on 4 vCPUs (Intel Xeon).", "The learned potential PET-OMat, screening and relaxations of candidate slabs, 4 runs: from 3.5 min (at most 128 atoms, 1 face) to 17 min (at most 128 atoms, 15 faces) on 16 vCPUs (Intel Xeon), summing to 29 min.", "r²SCAN relaxation in a fixed cell, 10 runs (cell with vacuum): from 38 s (64 atoms, 6 k-points, 10 steps) to 4.0 min (96 atoms, 6 k-points, 9 steps) on 16 vCPUs (Intel Xeon), summing to 17 min.", "r²SCAN single point, 16 runs: from 12 s (32 atoms, 32 k-points) to 2.5 min (160 atoms, 4 k-points, cell with vacuum) on 16 vCPUs (Intel Xeon), summing to 13 min.", "r²SCAN single point, 2 runs (32 atoms, 24 k-points): 42 to 44 s each on 4 vCPUs (Intel Xeon).", "r²SCAN single point with band energies, 5 runs (cell with vacuum): from 94 s (96 atoms, 8 k-points, bands at 18 k-points) to 4.6 min (160 atoms, 4 k-points, bands at 14 k-points) on 16 vCPUs (Intel Xeon), summing to 13 min.", "r²SCAN single point with band energies, 2 runs (32 atoms, 12 k-points, bands at 1 k-point): 32 to 34 s each on 4 vCPUs (Intel Xeon).", "HSE06 single point with band energies (32 atoms, 12 k-points, bands at 3 k-points): 45 s on 16 vCPUs (Intel Xeon).", "HSE06 single point, 5 runs (cell with vacuum): from 84 s (64 atoms, 3 k-points) to 5.8 min (96 atoms, 3 k-points) on 16 vCPUs (Intel Xeon), summing to 19 min.", "Together these used 25 vCPU-hours.", "These runs were for 5 cuts of its faces together."]}}